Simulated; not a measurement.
{"formula": "Ba2Pt3O8", "space_group": "R-3m", "property": "electric field gradients and quadrupole couplings", "method": {"name": "r²SCAN", "program": "dft", "known_error": "In our tests on 74 crystals, 83 quadrupole couplings of various elements lay typically 10% from the measured ones, and within 25% four times in five, though small ones can be far off."}, "notes": ["The gradients are for atoms at rest. Vzz is the tensor's principal value of largest size. A coupling is the size of eQVzz/h, for the isotope's tabulated quadrupole moment Q (Stone, IAEA, INDC(NDS)-0833, 2021). A site's number counts its element's sites in the structure's order.", "Spin–orbit coupling is left out, which can move the gradients at and beside Pt. In our tests it moved some heavy elements' by next to nothing, and Bi's in Bi₂Se₃ by over half."], "caution": "The crystal's structure or ground state is in some doubt; see the notes after the results.", "values": {"sites": {"Ba": {"Vzz_1e21_V_per_m2": -25.6, "asymmetry": 0.0, "isotope": "137Ba", "quadrupole_coupling_size_MHz": 146, "highest_NQR_line_MHz": 73.1}, "Pt": {"Vzz_1e21_V_per_m2": null}, "O1": {"Vzz_1e21_V_per_m2": -9.07, "asymmetry": 0.0, "Vzz_axis": "along c", "isotope": "17O", "quadrupole_coupling_size_MHz": 5.61, "highest_NQR_line_MHz": 1.68}, "O2": {"Vzz_1e21_V_per_m2": -14.6, "asymmetry": 0.59, "Vzz_axis": "at 87° to its shortest bond (to Pt)", "isotope": "17O", "quadrupole_coupling_size_MHz": 9.04, "highest_NQR_line_MHz": 2.56}}}, "structure": {"cell": {"a": 6.393, "c": 17.169}, "sites": [["Ba", "6c", 0, 0, 0.3576], ["Pt", "9d", 0.5, 0, 0.5], ["O", "6c", 0, 0, 0.112], ["O", "18h", 0.1458, 0.8542, 0.2274]], "relaxed_in": "r²SCAN", "starting_structure": "a calculated one, made by putting other elements into a structure from the Materials Project or the Crystallography Open Database and relaxing it with the learned potential PET-OMat"}, "ground_state": {"method": "r²SCAN", "program": "dft", "energy_above_hull_meV_per_atom": 60, "magnetic_order": "none"}, "notes_on_the_results": {"notes": ["In 10²¹ V/m², Vzz comes out as +31.7 (asymmetry 0.18) at Pt. That isn't given as a value, since it's what is left of large parts that cancel, on which our codes have disagreed.", "By Löwdin's projections, O1's p orbital along the axis of Vzz holds 1.74 electrons, and the two across it 1.54 each on average; O2's p orbital along the axis of Vzz holds 1.86 electrons, and the two across it 1.54 each on average. These counts move charge from anions to cations, so they compare only between sites with like neighbours, and to about 0.03 electron. In our tests such counts followed large changes of a gradient, but not always those of about 10%.", "The remaining notes are on the crystal's structure and ground state.", "Another structure of this formula, one from Alexandria in space group C2/m, lies 25 meV per atom below the crystal.", "In our tests on compounds of Rh, Ir, Pd, Pt or Au with oxygen or a halogen, so narrow a gap in r²SCAN was typically 45 to 65% narrower than HSE06's, which may itself be too wide."]}, "run_times": {"this_property": ["r²SCAN single point with electric field gradients (13 atoms, 6×6×6 k-mesh): 13 s on 4 vCPUs (AMD EPYC).", "r²SCAN single point (13 atoms, 6×6×6 k-mesh): 15 s on 4 vCPUs (AMD EPYC).", "Together these used 1.9 vCPU-minutes."]}}